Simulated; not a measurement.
{"formula": "Ba3In3Ga", "space_group": "C2/m", "property": "Bader charges", "method": {"name": "r²SCAN, with Bader's analysis of the density", "program": "our DFT code", "known_error": "In our tests on over 100 crystals, our DFT code's and VASP's mean charges of an element differed by 0.01 e in the median, and by about 0.3 e at most, in perchlorates, where our DFT code's match a calculation with all the electrons."}, "notes": ["Sites are numbered by element in the order of the structure's list, and are given only where an element's atoms differ by 0.05 e or more.", "A Bader charge is not an oxidation state: in a salt it's usually smaller, and in an alloy it also counts how the atoms share the space.", "Our own script averages the atoms' charges, and gives any maximum of the density on a bond between two like atoms of a non-metal or metalloid to those atoms.", "Electrons between the atoms, as in an electride, count as an atom's unless the density has a maximum there."], "structure": {"cell": {"a": 13.333, "b": 4.676, "c": 17.262, "beta": 108.93}, "sites": [["Ba", "4i", 0.0182, 0, 0.3942], ["Ba", "4i", 0.1115, 0, 0.9203], ["Ba", "4i", 0.2421, 0, 0.2394], ["In", "4i", 0.3188, 0, 0.4596], ["In", "4i", 0.3992, 0, 0.9211], ["In", "4i", 0.4675, 0, 0.7629], ["Ga", "4i", 0.2866, 0, 0.6157]], "relaxed_in": "r²SCAN", "starting_structure": "a calculated one from the Alexandria database"}, "values": {"mean_charges_e": {"Ba": 1.15, "In": -0.91, "Ga": -0.74}, "charges_of_unlike_sites_e": {"In1": -0.53, "In2": -1.14, "In3": -1.05}, "mean_basin_volumes_Å3": {"Ba": 33.0, "In": 42.2, "Ga": 28.9}}, "ground_state": {"method": "r²SCAN", "program": "our DFT code", "energy_above_hull_meV_per_atom": 35, "magnetic_order": "none"}, "run_times": {"this_property": ["Our DFT code, r²SCAN single point with Bader charges (14 atoms, 225 k-points): 34 s on 16 vCPUs (AMD EPYC)."]}}